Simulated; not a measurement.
{"formula": "Lu2MgSe4", "space_group": "Fd-3m", "property": "lattice thermal conductivity", "of": {"temperature_K": 300}, "method": {"name": "the phonons' Boltzmann equation with three-phonon, four-phonon and isotope scattering, and wave-like tunnelling between branches, on forces from r²SCAN+rVV10", "program": "The DFT code, phono3py 4.13 and FourPhonon 1.3, with our own scripts for the force constants", "known_error": "In our test of r²SCAN near 300 K on 44 crystals that are bonded in three dimensions, it lay typically 13% above single crystals' measured values and 50% above polycrystals', and one in ten was off by a factor of 2."}, "notes": ["The crystal is taken as perfectly ordered, and any mixing of its elements on one kind of site, as in a solid solution, would usually lower the conductivity, and greatly if their masses differ widely.", "The conductivity is a mean over directions, for the perfect lattice as it is at 0 K, whether or not that survives to this temperature.", "The force constants were fitted to the forces in 44 randomly displaced supercells, with Born charges found by perturbation theory with r²SCAN.", "The strongest bonds set the cubic forces' share, which says little of a loosely held atom.", "The carriers' medians are weighted by the heat that each mode carries, and that of the free path needn't be the product of the other two. These medians follow whichever modes still carry the heat, so more scattering can raise them.", "Branches are counted from the lowest at each wavevector.", "The phonons' mesh has 729 wavevectors, and a listed mode's share of the heat is that of all its equivalent wavevectors together. The modes nearest Γ also stand for the longer waves that the mesh misses, so their shares, and those of the lowest frequencies, depend on the mesh.", "Tunnelling between branches is in the conductivity, and is left out of the shares of the heat and of the medians.", "Wavevectors q are in the reciprocal axes of the conventional cell.", "The remaining notes are on the crystal's structure and ground state.", "The gap in r²SCAN+rVV10 is typically 20 to 30% too narrow, by our tests."], "caution": "The crystal's structure or ground state is in some doubt; see the notes after the results.", "values": {"conductivity_W_per_m_K": 5.6, "isotopically_pure_conductivity_W_per_m_K": 5.7, "conductivity_in_100_nm_grains_W_per_m_K": 2.6, "frequency_below_which_heat_is_carried_in_100_nm_grains_cm-1": {"50%": 44, "90%": 116}, "percent_of_heat_by_the_lowest_three_branches_in_100_nm_grains": 55, "lattice_thermal_diffusivity_mm2_per_s": 3.7, "isochoric_heat_capacity_MJ_per_m3_K": 1.49, "heat_carriers": {"median_free_path_nm": 140, "median_speed_km_per_s": 1.9, "median_lifetime_ps": 57, "percent_of_heat_capacity_that_carries_half_the_heat": 0.66}, "frequency_below_which_heat_is_carried_cm-1": {"50%": 30, "90%": 73}, "percent_of_heat_by_frequency_cm-1": {"0 to 20": 20, "20 to 40": 49, "40 to 60": 14, "60 to 80": 8, "80 to 100": 2, "100 to 120": 2, "over 120": 5}, "percent_of_heat_by_branch": {"1": 21, "2": 29, "3": 24, "4": 3, "5": 1, "6": 7, "7 to 42": 15}, "modes_that_carry_the_most_heat": [{"branch": 3, "at": "q = (1/9, 1/9, 1/9)", "equivalent_wavevectors": 8, "frequency_cm-1": 23, "speed_km_per_s": 3.9, "lifetime_ps": 160, "percent_of_heat": 10.2}, {"branch": 3, "at": "q = (2/9, 0, 0)", "equivalent_wavevectors": 6, "frequency_cm-1": 23, "speed_km_per_s": 3.5, "lifetime_ps": 120, "percent_of_heat": 4.1}, {"branch": 3, "at": "q = (1/3, 1/9, 1/9)", "equivalent_wavevectors": 24, "frequency_cm-1": 39, "speed_km_per_s": 3.1, "lifetime_ps": 48, "percent_of_heat": 4.0}, {"branch": 1, "at": "q = (1/9, 1/9, 1/9)", "equivalent_wavevectors": 8, "frequency_cm-1": 10, "speed_km_per_s": 1.7, "lifetime_ps": 320, "percent_of_heat": 3.8}, {"branch": 2, "at": "q = (1/9, 1/9, 1/9)", "equivalent_wavevectors": 8, "frequency_cm-1": 10, "speed_km_per_s": 1.7, "lifetime_ps": 320, "percent_of_heat": 3.8}, {"branch": 3, "at": "q = (2/9, 2/9, 0)", "equivalent_wavevectors": 12, "frequency_cm-1": 35, "speed_km_per_s": 3.4, "lifetime_ps": 68, "percent_of_heat": 3.7}, {"branch": 1, "at": "q = (2/9, 0, 0)", "equivalent_wavevectors": 6, "frequency_cm-1": 14, "speed_km_per_s": 2.1, "lifetime_ps": 260, "percent_of_heat": 3.3}, {"branch": 2, "at": "q = (2/9, 0, 0)", "equivalent_wavevectors": 6, "frequency_cm-1": 14, "speed_km_per_s": 2.1, "lifetime_ps": 260, "percent_of_heat": 3.3}], "heat_capacity_weighted_anharmonic_linewidth_percent_of_frequency": 1.2, "cubic_forces_at_classical_thermal_displacements_percent_of_harmonic": 20, "four_phonon_percent_of_heat_carrying_phonons_scattering": 11, "tunnelling_percent_of_conductivity": 4}, "structure": {"origin_choice": 2, "cell": {"a": 11.406}, "sites": [["Lu", "16c", 0, 0, 0], ["Mg", "8b", 0.375, 0.375, 0.375], ["Se", "32e", 0.2447, 0.2447, 0.2447]], "relaxed_in": "r²SCAN+rVV10", "starting_structure": "a calculated one from the Materials Project"}, "ground_state": {"method": "r²SCAN+rVV10", "program": "dft", "energy_above_hull_meV_per_atom": 0, "magnetic_order": "none"}, "notes_on_the_results": {"notes": ["The conductivity would be 12% higher without four-phonon scattering, and unchanged in the relaxation-time approximation.", "Our own correction for the longest sound waves, which phono3py's mesh samples poorly, gives 14% of the conductivity.", "The grains' walls are taken to scatter every phonon. The conductivity in grains includes 0.16 W/(m K) of tunnelling, which was calculated again with the walls' scattering added to the modes' widths.", "Tunnelling isn't calculated again for the mean values without four-phonon scattering and with one isotope of each element, but is held at 0.20 W/(m K).", "By the fitted force constants, the lowest optical mode at Γ is 44 cm⁻¹, with 69% of its kinetic energy on Lu and 31% on Se; and the lowest mode of the waves that double the cell, at L, is 32 cm⁻¹, moving the atoms mostly across the wavevector, with 57% of its kinetic energy on Lu and 42% on Se. Under 40 cm⁻¹ the fit can be off by tens of cm⁻¹, and can hide a weak instability. A mode can be low because its atoms are heavy, so these shares needn't show which atom is held most loosely.", "A separate calculation of its harmonic spectrum, by frozen waves, found no imaginary mode at its own wavevectors.", "The remaining notes are on the crystal's structure and ground state.", "Learned potentials relaxed some other structures of this formula and put them higher, and DFT didn't calculate them, so one may still be lower."]}, "run_times": {"this_property": ["Drawing of randomly displaced supercells: 1 s on 4 vCPUs (AMD EPYC).", "r²SCAN+rVV10 single point, 47 runs: from 21 s (42 atoms, 4 k-points) to 3.9 min (70 atoms, 12 k-points) on 4 vCPUs, summing to 72 min.", "r²SCAN+rVV10 single point (42 atoms, 4 k-points): 8 s on 16 vCPUs (AMD EPYC).", "r²SCAN DFPT permittivity and Born charges with their ground state (14 atoms, 4×4×4 k-mesh, further k-points of its own for the field's response): 46 s on 4 vCPUs (Intel Xeon 6975P-C).", "phono3py and FourPhonon, phonon Boltzmann transport with three-phonon scattering and randomly sampled four-phonon processes, after a fit of force constants to given forces (14 atoms, 729 three-phonon q-points): 75 s on 16 vCPUs (Intel Xeon).", "Together these used 5.3 vCPU-hours."]}}